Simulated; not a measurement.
{"formula": "Sr2BeO3", "space_group": "Cmce", "property": "orbital make-up of the electronic states", "method": {"name": "r²SCAN, with Löwdin's projections of the states", "program": "our DFT code", "known_error": "In our tests on 61 crystals, our DFT code and VASP agreed within 0.05 eV on a centre and 1 point on a share nine times in ten, but another choice of orbitals often changes a share by 10 to 60% of itself, and typically moves a centre by 0.1 eV, or by 0.3 for an early metal's d and 0.7 for a metal's p."}, "notes": ["Our DFT code projects the states on free atoms' orbitals, made orthogonal by Löwdin's method, and our own script averages over energy, so counts and shares are approximate.", "A shell's centre is the mean energy of the middle 80% of its filled states, over all its element's atoms, and its marks are the means around their 10% and 90% points. Its count includes its share of the bonds, so a formally empty shell has one too.", "What a shell has below the lowest energy that is counted, as in the 2s bands of N, O and F, is left out, so its count can be short.", "Energies are from the valence-band top, and states are counted down to −12 eV. A shell may have gaps between its marks, so its centre is a mean and needn't be a level. Weight in a distant band can pull a mark far out, and the centre too.", "The shares of the highest filled and the lowest empty state are means over any states that are degenerate with them. Those within 0.3 eV can differ, since a flatter band nearby can outweigh that state.", "The rest of the states lies in shells that aren't named, such as most elements' outer s, or in no orbital, as between the atoms. Most metals' empty p shells aren't projected on, so their neighbours' counts and shares take in part of that weight.", "The empty d shell of Sr is projected on for the shares, and not for the counts.", "The d shell of Sr is wide enough to take in part of the neighbours' states, so its weight in the filled states can be too high.", "The remaining notes are on the crystal's structure and ground state.", "The gap in r²SCAN is typically 20 to 30% too narrow, by our tests."], "values": {"filled_shells": {"O 2p": {"electrons_per_atom": 5.2, "centre_eV": -1.45, "lower_mark_eV": -3.3, "upper_mark_eV": -0.4}}, "shares_within_0.3_eV_of_the_valence_band_top_percent": {"O 2p": 94, "Sr 4d": 4, "the rest": 3}, "shares_within_0.3_eV_of_the_conduction_band_bottom_percent": {"Sr 4d": 88, "O 2p": 5, "the rest": 6}, "shares_of_the_highest_filled_state_percent": {"O 2p": 97, "Sr 4d": 1, "the rest": 2}, "shares_of_the_lowest_empty_state_percent": {"Sr 4d": 88, "O 2p": 4, "the rest": 7}}, "structure": {"cell": {"a": 5.264, "b": 10.491, "c": 11.51}, "sites": [["Sr", "8f", 0, 0.0586, 0.1487], ["Sr", "8f", 0, 0.1463, 0.5769], ["Be", "8f", 0, 0.2446, 0.3308], ["O", "8e", 0.25, 0.2693, 0.25], ["O", "8f", 0, 0.0822, 0.3666], ["O", "8f", 0, 0.1584, 0.9479]], "relaxed_in": "r²SCAN", "starting_structure": "a calculated one from the Alexandria database"}, "ground_state": {"method": "r²SCAN", "program": "our DFT code", "energy_above_hull_meV_per_atom": 15, "magnetic_order": "none"}, "run_times": {"this_property": ["Our DFT code, r²SCAN single point with density of states, 2 runs (24 atoms, 108 k-points, 720-point k-mesh for the density of states): 44 to 73 s each on 16 vCPUs (Intel Xeon).", "Of these, the runs added for the analysis of the shells (methods run: r²SCAN) used 19 vCPU-minutes.", "Of these, the runs added for the analysis of the band edges (methods run: r²SCAN) used 12 vCPU-minutes.", "A calculation may also rest on runs that weren't added for it."]}}